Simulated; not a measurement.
{"material": "amorphous W₇₂Ti₂₈", "nominal_atomic_percent": {"Ti": 28.0, "W": 72.0}, "how_its_cells_were_made": "The learned potential PET-MAD-S 1.6 cooled 6 melts of about 100 atoms (starting temperature 2800 to 3300 K) at 23 to 210 K/ps, with its pressure corrected to DFT's, to 45% of their starting temperature, and then to 300 K in a few ps. VASP, in r²SCAN at one k-point, without spin, then relaxed each glass's atoms and volume at 0 K. So fast a quench leaves more disorder than a real glass has, and the composition may really crystallise or unmix.", "cell": "Number 5 of 5. One cell's values scatter about the glass's.", "atoms_in_the_cell": {"Ti": 28, "W": 72}, "structure": {"method": "A learned potential's quench, relaxed in r²SCAN by VASP.", "cubic_cell_side_angstrom": 11.816, "positions_angstrom": {"Ti": [[0.83, 8.39, 4.86], [11.76, 1.45, 4.53], [1.68, 1.47, 9.93], [9.81, 0.98, 6.23], [5.17, 6.63, 3.96], [10.08, 7.7, 3.35], [4.71, 0.27, 8.84], [11.66, 9.58, 2.0], [9.21, 3.12, 1.18], [7.85, 6.14, 11.55], [8.57, 10.08, 2.53], [2.39, 4.01, 9.44], [9.11, 5.87, 5.7], [4.17, 4.05, 2.93], [3.93, 9.1, 8.26], [3.4, 7.3, 6.33], [5.16, 1.6, 1.49], [10.35, 10.5, 0.01], [3.84, 11.48, 3.03], [0.77, 2.05, 7.27], [6.72, 4.44, 4.85], [5.74, 10.43, 1.4], [7.69, 2.07, 9.79], [2.13, 10.15, 10.08], [8.2, 8.07, 7.23], [11.02, 0.66, 1.9], [7.25, 1.68, 5.46], [9.9, 10.21, 7.7]], "W": [[11.32, 9.03, 9.77], [3.08, 9.95, 5.59], [7.42, 7.73, 2.13], [1.19, 11.8, 0.48], [11.24, 3.38, 2.93], [0.41, 11.1, 6.17], [6.69, 4.59, 9.4], [6.26, 7.42, 9.44], [5.72, 8.75, 6.46], [1.57, 5.13, 6.88], [2.9, 9.46, 0.87], [8.35, 3.48, 7.28], [9.81, 7.92, 0.72], [6.78, 9.96, 8.61], [6.81, 3.29, 0.05], [2.97, 2.88, 0.25], [2.51, 0.79, 5.24], [3.64, 0.26, 11.7], [1.07, 8.99, 7.56], [8.67, 5.4, 2.94], [5.71, 9.46, 3.96], [9.37, 4.05, 10.48], [7.63, 7.77, 4.71], [2.48, 6.05, 4.24], [10.96, 4.02, 6.55], [9.0, 0.88, 3.51], [7.49, 9.4, 11.58], [8.88, 8.24, 9.81], [11.59, 5.59, 4.41], [8.03, 0.54, 0.86], [10.51, 10.69, 4.34], [3.39, 6.32, 1.5], [3.53, 7.45, 10.6], [3.25, 8.62, 3.31], [10.96, 7.03, 7.79], [4.72, 2.1, 4.55], [4.86, 5.17, 11.22], [1.37, 10.94, 3.44], [6.34, 6.01, 6.92], [10.82, 5.5, 1.32], [1.55, 5.52, 11.47], [9.25, 3.33, 4.55], [4.16, 4.61, 5.77], [0.25, 3.24, 11.8], [6.47, 0.13, 3.46], [6.23, 0.21, 10.86], [0.9, 8.09, 11.71], [4.69, 2.68, 10.08], [0.87, 7.19, 2.3], [1.56, 4.56, 2.23], [11.74, 11.54, 9.07], [5.8, 2.94, 7.39], [1.85, 3.41, 4.84], [11.64, 4.08, 9.2], [8.84, 11.33, 9.98], [10.24, 8.52, 5.74], [4.24, 5.36, 8.42], [3.3, 2.46, 7.33], [6.29, 5.17, 1.76], [7.06, 2.74, 2.86], [5.13, 11.63, 6.07], [8.82, 5.8, 8.61], [5.38, 7.69, 0.59], [10.85, 6.28, 10.55], [7.87, 10.63, 5.6], [2.44, 11.55, 7.73], [10.13, 1.76, 8.61], [4.89, 9.77, 10.65], [1.57, 6.86, 9.01], [7.59, 0.46, 7.72], [2.02, 1.82, 2.53], [10.48, 1.34, 11.08]]}}, "density": {"method": "The volume that VASP's r²SCAN gave after the learned potential's quench.", "known_error": "Against 31 measured amorphous metals it was 3% high on average, and its root-mean-square error in a change was 9%.", "g_per_cm3": 14.7}, "resistivity": {"method": "Calculated by the Kubo–Greenwood formula, in r²SCAN without spin, by our plane-wave PAW DFT code, at 500 eV on a shifted 3×3×3 mesh. The formula's delta function is broadened to a half-width of 0.1 eV at 1/e of its height. The conductivity is averaged over the axes. The structure is VASP's relaxed one, with no thermal motion, so the temperature enters only by the Fermi function. Spin–orbit coupling, localisation beyond the cell, and a real sample's impurities, voids and surfaces are left out.", "known_error": "It narrowly missed our bar on 93 measured amorphous metals with under 40% of Mn, Fe and Co. It was about 10% low on average, and the root-mean-square error of the logarithm was 26% (32% among films), against 53% for one constant. By a split made afterwards, the 71 that are based on transition metals give 21% against 28%, with 83% of clearly different pairs in the right order, where our bar is 85%. All ten that measure over 300 µΩ cm came out at 0.4 to 0.7 of that. Only one of the 93 held nitrogen, and none was a boride or phosphide of an early transition metal.", "cautions": ["Some of these results are doubtful; see the notes after them."], "at_300_k_microohm_cm": 152.0, "at_other_broadenings_microohm_cm": {"0.05 eV": 169.0, "0.2 eV": 146.0, "0.4 eV": 139.0}, "notes_on_the_results": {"cautions": ["In this cell, Bragg reflections are stronger than in most of our glasses, and such partial order can lower the resistivity.", "In this cell, the program found no broadening at which the conductivity is level at 300 K.", "Among the checked alloys that were calculated at 100 to 200 µΩ cm, one constant did as well as this method (22%), so a small difference from another such alloy may not be real."]}}, "density_of_states": {"method": "Our sums over the same levels, in r²SCAN without spin, by our plane-wave PAW DFT code, each broadened by exp(−x²/s²) with s = 0.15 eV, and counting both spins.", "known_error": "It wasn't checked against measurements. A measured Sommerfeld coefficient is larger than the bare one, by the electrons' coupling to vibrations and spins.", "at_the_fermi_level_per_ev_and_atom": 0.79}, "run_times": ["r²SCAN ground state and Kubo–Greenwood sums in our DFT code (100 atoms): 358 s on 16 vCPUs (AMD EPYC)."]}